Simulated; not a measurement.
{"formula": "LiHo3Ge2O8F2", "space_group": "C2/c", "property": "point defect", "of": {"defect": "F vacancy"}, "method": {"name": "DD-RSH-CAM supercell at one k-point, with the atoms held where r²SCAN left them after a search in PBEsol, and corrected for its size", "program": "VASP 6.6.1, with our DFT code for the band gap and the permittivities, and pydefect 0.10.1 for the correction", "known_error": "Seven anion vacancies' levels were 0.2 eV from measured ones on average."}, "notes": ["Charges from +1 to −1 were calculated, in a supercell of 96 atoms whose images lie 11.6 Å apart. There, at one mean-value k-point, away from Γ, VASP relaxed six defect structures with PBEsol, and then, with r²SCAN, the best at each charge that the defect held. A relaxation stops, often at its first step in the second functional, once it is predicted to gain under 4 meV more in the first or 8 meV in the second, and that gain is counted. One that runs out of steps may have up to 50 meV left. The size correction (after Kumagai and Oba) uses a static permittivity of 11.4 to 16.5 by axis.", "The remaining notes are on the crystal's structure and ground state.", "Ho is calculated as trivalent, with its 4f electrons held in the core, so their moment and levels are left out. Its PAW file is pslibrary's, regenerated with an added f projector that was set by agreement with VASP.", "The gap in r²SCAN is usually too narrow, but the 4f levels that are left out, above all Pr's and Tb's, can really lie inside a wide gap, and make the real one narrower still."], "caution": "Some of these results are doubtful; see the notes after them.", "structure": {"cell": {"a": 17.533, "b": 5.04, "c": 11.574, "beta": 130.71}, "sites": [["Li", "4c", 0.25, 0.25, 0], ["Ho", "4e", 0, 0.7104, 0.25], ["Ho", "8f", 0.1212, 0.2939, 0.1496], ["Ge", "8f", 0.1455, 0.2645, 0.4901], ["O", "8f", 0.0329, 0.4229, 0.4283], ["O", "8f", 0.1321, 0.0796, 0.9756], ["O", "8f", 0.1556, 0.4313, 0.3665], ["O", "8f", 0.2285, 0.4055, 0.6712], ["F", "8f", 0.0701, 0.0929, 0.6676]], "relaxed_in": "r²SCAN", "starting_structure": "a measured one from the Crystallography Open Database"}, "values": {"host_band_gap_eV": 8.1, "stable_charges": [1, 0, -1], "further_charges_may_be_stable": true, "transition_levels": [{"charges": "+1/0", "above_valence_band_eV": 6.28, "below_conduction_band_eV": 1.81}, {"charges": "0/-1", "above_valence_band_eV": 7.32, "below_conduction_band_eV": 0.78}]}, "ground_state": {"method": "r²SCAN", "program": "our DFT code", "energy_above_hull_meV_per_atom": 7, "magnetic_order_without_4f_moments": "none"}, "notes_on_the_results": {"notes": ["VASP then ran DD-RSH-CAM on three of the defect's structures and on the perfect cell, with the atoms held. Those are the states that were stable in r²SCAN or might become so, and the hybrid hasn't tested any other charge. The valence-band top is the perfect cell's highest level, moved by r²SCAN's step from its k-point to the true top, and the gap of 8.1 eV is DD-RSH-CAM's by our DFT code. The 4f electrons of Ho are held in the core, so any band edge, level or trapping that they would bring is left out. DD-RSH-CAM's share of exact exchange falls from 100% at short range to 30% at long range, which is the inverse of the crystal's electronic permittivity, and is half way between at 0.3 Å.", "As the Fermi level rises through the gap, the defect's charge goes from +1 to 0, then −1. (+1/0) lies 6.28 eV above the valence-band top and 1.81 eV below the conduction-band bottom. (0/−1) lies 7.32 eV above the valence-band top and 0.78 eV below the conduction-band bottom.", "Counting from the valence-band top, the study from r²SCAN's energies, in HSE06's gap of 6.2 eV, has (+1/0) at 4.90 eV; (0/−1) at 5.79 eV. That puts (+1/0) 1.28 eV and (0/−1) 0.39 eV below HSE06's conduction-band bottom.", "At a charge of +1, its 2 nearest Ho (at first 2.22 Å away) move about 0.2 Å outwards. At a charge of 0, with one unpaired electron and 69% of the atoms' spin on two Ho, its 2 nearest Ho (at first 2.22 Å away) move by under 0.05 Å on average. At a charge of −1, its 2 nearest Ho (at first 2.22 Å away) move about 0.05 Å inwards.", "The study in r²SCAN has these doubts, which the hybrid hasn't tested. With the Fermi level at the conduction-band bottom, O on F's site and a distant vacancy of O together cost 2.7 eV less, so there this vacancy may turn into such a pair.", "In the study in r²SCAN, the last electron at a charge of −1 is bound hardly more deeply, if at all, than one that traps itself in the perfect crystal, which gains 0.81 eV with its self-interaction avoided. So it may belong or pass to the host, and that charge may not be stable. In our tests on nine oxides of Zn, Cd or main-group metals, DD-RSH-CAM's gap was always wider than the measured one, by 0.7 eV on average. So this gap may be too wide, and levels may lie nearer one edge or both than is given."]}, "run_times": {"this_property": ["Our DFT code, r²SCAN DFPT permittivity and Born charges with their ground state (32 atoms, 24 k-points, 24-point k-mesh for the field's response in a reduced basis): 3.9 min on 16 vCPUs (AMD EPYC).", "Our DFT code, RPA@r²SCAN dielectric matrix at one q-point with its ground state (32 atoms, 3 k-points, 1,617 empty bands, 150 eV screening cutoff): 1.8 min on 16 vCPUs (Intel Xeon).", "Our DFT code, DD-RSH-CAM single point (32 atoms, 24 k-points): 2.7 min on 16 vCPUs (AMD EPYC).", "Our DFT code, r²SCAN single point (32 atoms, 24 k-points): 35 s on 4 vCPUs (Intel Xeon).", "Our DFT code, HSE06 single point (32 atoms, 24 k-points): 2.0 min on 16 vCPUs (AMD EPYC).", "Our DFT code, r²SCAN single point with band energies (32 atoms, 72 k-points, bands at 4 k-points): 17 s on 16 vCPUs (Intel Xeon).", "Our DFT code, r²SCAN DFPT Γ-point phonons, permittivity and Born charges with their ground state (32 atoms, 24 k-points, 24-point k-mesh for the field's response in a reduced basis): 26 min on 16 vCPUs (Intel Xeon).", "pydefect, finite-size charge corrections, 7 runs: 2 s each on 4 vCPUs (AMD EPYC), summing to 14 s.", "Its runs, timed or not, include those on the perfect crystal, and the semilocal search for the defect's structures."]}}